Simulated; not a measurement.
{"formula": "La4RuZn2", "space_group": "C2/m", "property": "Mössbauer parameters", "of": {"nucleus": "99Ru"}, "method": {"name": "r²SCAN", "program": "dft", "known_error": "In our tests its isomer shifts missed 11 measured ones by 0.06 mm/s on average, of a range of 1.9."}, "notes": ["The parameters are for atoms at rest. Velocities are for the γ ray of 89.4 keV. The coupling is eQVzz, for the excited level's tabulated quadrupole moment Q of +231 mb (Stone, IAEA, INDC(NDS)-0833, 2021).", "The isomer shift is against Ru metal, from the density at the nucleus by a straight line that is fitted to the measured shifts of 11 sites. Four of those are complex ions, which we calculated in salts of our own choice. We haven't compared this nucleus's calculated couplings with measured ones."], "values": {"sites": {"Ru": {"isomer_shift_mm_per_s": 0.25, "quadrupole_coupling_mm_per_s": 1.02, "Vzz_1e21_V_per_m2": 13.2, "asymmetry": 0.71, "Vzz_axis": "towards a neighbouring La"}}}, "structure": {"cell": {"a": 11.04, "b": 4.861, "c": 8.662, "beta": 122.63}, "sites": [["La", "4i", 0.0802, 0, 0.353], ["La", "4i", 0.3205, 0, 0.9338], ["Ru", "2a", 0, 0, 0], ["Zn", "4i", 0.3733, 0, 0.3418]], "relaxed_in": "r²SCAN", "starting_structure": "a calculated one from the Alexandria database"}, "ground_state": {"method": "r²SCAN", "program": "dft", "energy_above_hull_meV_per_atom": 50, "magnetic_order": "none"}, "notes_on_the_results": {"notes": ["By Löwdin's projections, Ru's d orbitals hold 7.49 electrons, and dxy + dx²−y² − (dxz + dyz)/2 − dz² is +0.07, with z along the axis of Vzz. These counts move charge from anions to cations, so they compare only between sites with like neighbours, and to about 0.03 electron. A positive imbalance makes Vzz more positive, but uneven p orbitals, which aren't counted, often outweigh it."]}, "run_times": {"this_property": ["r²SCAN single point with electric field gradients, 2 runs (7 atoms): 18 s (1,080 k-points) and 30 s (2,304 k-points) on 16 vCPUs (AMD EPYC).", "r²SCAN single point (7 atoms, 480 k-points): 14 s on 16 vCPUs (AMD EPYC).", "Together these used 17 vCPU-minutes."]}}